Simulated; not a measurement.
{"formula": "Li2MgSnS4", "space_group": "I-4", "property": "Mössbauer parameters", "of": {"nucleus": "119Sn"}, "method": {"name": "r²SCAN", "program": "dft", "known_error": "In our tests its isomer shifts missed 27 measured ones by 0.12 mm/s on average, and its splittings were typically a quarter off, and too large for tin(II)."}, "notes": ["The parameters are for atoms at rest. Velocities are for the γ ray of 23.87 keV. The splitting has the sign of eQVzz, for the excited level's tabulated quadrupole moment Q of −132 mb (Stone, IAEA, INDC(NDS)-0833, 2021).", "The isomer shift is against CaSnO₃ or SnO₂, from the density at the nucleus by a straight line that is fitted to the measured shifts of 27 sites. How well it ranks similar crystals hasn't been tested.", "Spin–orbit coupling is left out, which can move the gradients at and beside Sn. In our tests it moved some heavy elements' by next to nothing, and Bi's in Bi₂Se₃ by over half.", "The remaining notes are on the crystal's structure and ground state.", "The gap in r²SCAN is typically 20 to 30% too narrow, by our tests."], "values": {"sites": {"Sn": {"isomer_shift_mm_per_s": 1.26, "quadrupole_splitting_mm_per_s": 0.02, "Vzz_1e21_V_per_m2": -0.193, "asymmetry": 0, "Vzz_axis": "along c"}}}, "structure": {"cell": {"a": 5.679, "c": 11.053}, "sites": [["Li", "2a", 0, 0, 0], ["Li", "2c", 0, 0.5, 0.25], ["Mg", "2b", 0, 0, 0.5], ["Sn", "2d", 0, 0.5, 0.75], ["S", "8g", 0.2439, 0.2535, 0.8751]], "relaxed_in": "r²SCAN", "starting_structure": "a calculated one, made by putting other elements into a structure from the Materials Project or the Crystallography Open Database and relaxing it with the learned potential PET-OMat"}, "ground_state": {"method": "r²SCAN", "program": "dft", "energy_above_hull_meV_per_atom": 0, "magnetic_order": "none"}, "notes_on_the_results": {"notes": ["By Löwdin's projections, Sn's valence shell holds 1.15 s and 1.96 p electrons, of which the p orbital along the axis of Vzz holds 0.66 electrons, and the two across it 0.65 each on average. These counts move charge from anions to cations, so they compare only between sites with like neighbours, and to about 0.03 electron. In our tests an imbalance of under 0.2 electron followed the gradient poorly. In a few test crystals an s electron was worth about +3.6 mm/s of shift, and a p electron −0.4."]}, "run_times": {"this_property": ["r²SCAN single point with electric field gradients (8 atoms, 245 k-points): 10 s on 4 vCPUs (AMD EPYC).", "r²SCAN single point (8 atoms, 245 k-points): 12 s on 4 vCPUs (AMD EPYC).", "Together these used 88 vCPU-seconds."]}}